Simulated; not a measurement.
{"film": "amorphous Ga–Zn oxide (Ga:Zn = 5:1)", "defect": "one added H", "method": "Plane-wave PAW DFT in VASP 6.6.1, with the potentials In_d, Ga_d_GW, Zn, O and H, at 450 eV, in a periodic amorphous cell of about 72 metal atoms, made self-consistent at the one k-point (¼, ¼, ¼). Each run begins with a rough one in PBEsol, which in a charged cell gives a BRMIX warning, as it starts from neutral atoms. Every run is a single point at a structure that r²SCAN relaxed in our DFT code, in a cell that a learned potential had quenched. A defect's structure is a minimum from a search about one site. It needn't be the lowest there, nor its charge the stable one. The cell has one defect for about 100 O, and a uniform background cancels any charge. Its O are matched to the perfect film's by the least movement, which also names any vacant site, and a distance from the defect is from the nearest of that site and its H. r²SCAN and LAK are meta-GGAs, and HSE06 is a screened hybrid. A shift is a core electron's binding energy, as XPS sees it, less its element's mean in the perfect cell. An initial-state shift has no hole, and is that of the depth of r²SCAN's 1s level, for the metals too. A shift with the hole comes from the cost in total energy of taking an electron from one atom's O 1s, In 3d, Ga 2p or Zn 2p shell and out of the cell, while the valence electrons relax, without spin, and the atoms and the other core electrons are held. That cost less the 1s level's depth is set against its mean over eight O, or two atoms of that metal, drawn at random from the perfect cell, and the difference is added to the initial-state shift. A defect's cell is aligned with the perfect one on the levels of the half of the atoms that lie furthest from the defect. The atoms described are any hydroxyl's O, the nearest metal to any H on metal and, where electrons are trapped, the nearby metal or pair of metals whose spheres gain most s electrons in r²SCAN. Beside an H, those must also match the metals that hold the electrons in our DFT code. If that leaves no O or no metal, the most changed one is added, which is that within 4 Å whose 1s level the defect moves most, up or down. In, Ga and Zn count as bonded to O within 2.65, 2.35 and 2.5 Å, and to H within 2.45, 2.2 and 2.25, and H to O within 1.3.", "film's_making": "The film is modelled by 8 cubic, periodic and stoichiometric cells of 174 atoms, with no surface and no hydrogen of their own. A learned potential cooled each from a melt, at 10 K/ps from 1,900 to 700 K, at no pressure. r²SCAN relaxed the cells to zero pressure, though a cube keeps a shear stress of about 1 GPa, and aged them: it put a vacancy (neutral, and +2) or a proton at each O, or a hydride beside each metal atom, relaxed, undid that and relaxed again, and kept any form that was over 0.04 eV lower with no O–O or metal–metal bond. A wider search can still find lower ones. A sputtered or ALD film isn't made so, and its structure may differ.", "known_errors": "An initial-state shift can have the wrong sign beside a defect: in our first 450 or so defects, r²SCAN's hole added 0.4 to 1.0 eV at a hydroxyl, and took 0.3 to 1.0 eV from a metal with trapped electrons, 0.2 ± 0.1 from a hydride's metal and 0.1 ± 0.2 from an O beside a vacancy. Beside a charged defect that was alone, with no free carriers, the shifts would be roughly 0.2 eV higher for each positive charge and lower for each negative one, which can be 100% of them, and that isn't added. The few drawn atoms leave the zero of the shifts with a hole unsure by about 0.04 eV, or 8% of a shift of 0.5 eV. In five defects' cells, a cutoff of 600 eV or four k-points moved r²SCAN's shifts by at most 0.01 eV, or 2% of their mean size. Between gases, such shifts were within about 5% of those of PySCF with all electrons, though each metal had only two or three gases. No larger cell was tried, and no second code has repeated a film.", "lab_check": "Against hydroxyls' measured O 1s shifts in eight crystalline hydroxides and oxyhydroxides, r²SCAN's were 14% (0.16 eV) off on average, mostly too small, which passes our bar of 25%. LAK's and HSE06's were 12% off. In amorphous InGaZnO₄, ZnGa₂O₄ and ZnAl₂O₄, seven separations of O 1s from a metal's line, less the same in that metal's own oxide, were 92% (0.23 eV) off in r²SCAN, which misses that bar, though the sources themselves scatter by 0.1 to 0.3 eV. The shifts of metal–metal bonds in GaSe and InSe had the right sign and were 33% too small, but are too few for a test. No shift at a vacancy or a hydride was checked.", "series": "XPS shifts: added H atoms in amorphous Ga–Zn oxide (Ga:Zn = 5:1)", "cell": {"name": "cell 6, site 129", "atoms_with_no_defect": "Ga60 Zn12 O102", "side_Å": 12.78, "film's_density_g/cm³": 5.2}, "charge": "+1", "hydrogen_is": "a hydroxyl", "atoms_within_4_Å_of_the_defect_or_described_below,_by_their_numbers_in_this_cell,_xyz_in_Å": "H 174: 0.00 0.00 0.00; O 95: -0.67 -0.15 -0.72; O 157: 1.20 0.76 0.89; Ga 37: 0.16 0.76 -2.19; Ga 16: -2.43 0.19 0.03; O 140: -0.26 -1.15 2.29; Ga 28: 0.41 0.52 2.62; O 120: 0.41 2.48 -1.43; Ga 12: 2.82 -0.08 0.73; Ga 25: 0.64 -2.50 1.50; Ga 47: 1.65 2.59 -0.01; O 122: -0.11 -3.09 -0.09; O 86: -2.24 2.16 0.09; O 117: 2.32 -1.93 0.92; O 129: 1.83 0.18 -2.61; O 152: -2.77 -1.73 -0.14; O 105: -2.81 0.07 1.89; Ga 46: -1.57 -2.76 -1.31; O 162: 0.52 3.21 1.34; O 80: -1.23 0.42 -3.39; Ga 59: -0.99 3.48 0.33; O 83: -0.89 1.74 3.27; O 169: 3.35 1.87 -0.22; O 167: 0.20 -2.90 -2.63; Zn 66: -2.21 -1.57 2.87", "atoms": [{"line": "O 1s of atom 95", "is": "a hydroxyl's O", "neighbours_(and_how_many_O_each_metal_has)": "Ga at 1.92 Å (4 O), Ga at 1.95 Å (5 O); H at 0.993 Å", "from_the_defect_Å": 0.99, "in_the_perfect_film": "Ga at 1.85 Å (4 O), Ga at 1.89 Å (5 O), Ga at 2.06 Å (6 O)", "moved_from_there_Å": 0.41, "initial-state_shift_in_r²SCAN_eV": 0.73, "of_which_the_change_from_the_perfect_film_eV": 1.16, "shift_with_the_hole_eV": {"r²SCAN": 1.29, "LAK": 1.42, "HSE06": 1.31}}, {"line": "Ga 2p of atom 59", "is": "the most changed metal within 4 Å", "neighbours": "O at 1.83, 1.84, 1.84 and 1.92 Å; nearest metal Ga at 2.81 Å", "from_the_defect_Å": 3.63, "in_the_perfect_film": "O at 1.81, 1.83, 1.90 and 1.92 Å; nearest metal Ga at 2.79 Å", "moved_from_there_Å": 0.08, "initial-state_shift_in_r²SCAN_eV": -0.22, "of_which_the_change_from_the_perfect_film_eV": -0.47, "shift_with_the_hole_eV": {"r²SCAN": -0.23, "LAK": -0.25, "HSE06": -0.25}}], "other_atoms_within_4_Å": {"columns": "the atom (and its neighbours), its distance from the defect in Å, its initial-state shift in r²SCAN, and the change in that from the perfect film, in eV", "rows": ["O 157 (Ga3) 1.68 0.22 0.03", "Ga 37 (4 O) 2.32 0.17 0.38", "Ga 16 (5 O) 2.44 0.12 0.30", "O 140 (Ga2Zn) 2.58 -0.24 0.05", "Ga 28 (4 O) 2.70 0.22 -0.03", "O 120 (Ga3) 2.89 0.31 0.02", "Ga 12 (5 O, was 4 O) 2.92 0.08 0.36", "Ga 25 (4 O) 2.99 0.02 0.10", "Ga 47 (5 O, was 4 O) 3.07 0.12 0.09", "O 122 (Ga3) 3.09 0.30 0.20", "O 86 (Ga3) 3.12 -0.14 -0.15", "O 117 (Ga3) 3.15 0.22 -0.25", "O 129 (GaZn2) 3.19 -0.27 0.31", "O 152 (Ga3) 3.27 0.06 0.40", "O 105 (Ga2Zn) 3.38 -0.10 0.12", "Ga 46 (5 O, was 6 O) 3.43 0.04 0.37", "O 162 (Ga3) 3.52 -0.35 -0.33", "O 80 (Ga3) 3.63 0.26 0.19", "O 83 (Ga3) 3.81 0.75 -0.05", "O 169 (Ga3Zn, was Ga2Zn) 3.84 0.14 0.50", "O 167 (Ga3) 3.92 -0.11 0.03", "Zn 66 (5 O) 3.95 -0.22 -0.01"]}, "initial-state_shifts_in_r²SCAN_of_the_cell's_101_O_other_than_a_hydroxyl's": {"mean_change_from_the_perfect_film_of_the_14_within_4_Å_eV": 0.08, "greatest_eV": {"here": 1.08, "at_the_same_sites_in_the_perfect_film": 1.24}, "number_over_+0.8_eV": {"here": 3, "at_the_same_sites_in_the_perfect_film": 4}}, "rough_addition_to_the_shifts_beside_the_defect_if_it_were_alone,_with_no_background_or_free_carriers,_as_a_point_charge_in_the_film's_calculated_static_permittivity_eV": 0.24, "mean_seconds_for_one_hole_on_16_vCPUs,_with_the_last_two_starting_from_r²SCAN's_orbitals": {"the start in PBEsol": 254, "r²SCAN": 354, "LAK": 338, "HSE06": 2894}, "run_times": ["r²SCAN ground state, with core levels and field gradients, in VASP, 2 runs (174 to 175 atoms): 408 to 1,602 s each on 16 vCPUs (AMD EPYC).", "single points with a core hole in r²SCAN, then LAK, then HSE06, in VASP, 2 runs (175 atoms): 3,407 to 4,275 s each on 16 vCPUs (AMD EPYC).", "LAK ground state, with core levels and field gradients, in VASP (175 atoms): 1,058 s on 16 vCPUs (AMD EPYC).", "HSE06 ground state, with core levels and field gradients, in VASP (175 atoms): 2,500 s on 16 vCPUs (AMD EPYC)."]}